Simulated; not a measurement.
{"formula": "K2PaSbO6", "space_group": "P4/mmm", "property": "relaxed structure and formation energy", "method": {"name": "r²SCAN", "program": "dft", "known_error": "On compounds of Pa to Cm in our tests, with or without rVV10, it missed over 50 measured formation enthalpies by 0.07 to 0.08 eV per atom and 147 volumes by 2.2% on average. Its competing phases and elements may have used any of our builds. Put on one zero, their energies agreed within 0.13 meV per atom in nine of ten, but about one magnetic run in fifty ended in another state."}, "notes": ["A learned potential took the relaxation's first steps, and DFT finished it. No distortion of lower symmetry was looked for, except any that an order of spins or orbitals brings, so the crystal may be unstable against one.", "The values with spin–orbit coupling rest on a further run, with no atom moved. All the others leave it out. With Pa to Cm we haven't tested the coupling's effect on the formation energy against measurement, and it can differ much between functionals and between programs.", "The hull is built from a list of measured and predicted phases of these elements, in the same method. Most of those were relaxed by a learned potential and then loosely by DFT, which in a few left the potential's cell as it was.", "In our tests the cohesive energies of Th to Cm missed by up to 1 eV per atom.", "A label such as O1 counts that element's sites, in the structure's order.", "Few compounds of Pa have been made, so a missing competing phase is likelier than usual.", "Protactinium has no stable isotope, so this crystal is radioactive.", "Where empty 5f levels set the gap, that in r²SCAN can be far narrower than a hybrid functional's, and we haven't tested it against measurement."], "structure": {"cell": {"a": 5.878, "c": 4.198}, "sites": [["K", "2e", 0, 0.5, 0.5], ["Pa", "1a", 0, 0, 0], ["Sb", "1c", 0.5, 0.5, 0], ["O", "1b", 0, 0, 0.5], ["O", "1d", 0.5, 0.5, 0.5], ["O", "4j", 0.2615, 0.2615, 0]], "relaxed_in": "r²SCAN", "before_relaxation": {"source": "a calculated one from the Alexandria database", "space_group": "P4/mmm", "cell": {"a": 5.935, "c": 4.241}, "sites": [["K", "2e", 0, 0.5, 0.5], ["Pa", "1a", 0, 0, 0], ["Sb", "1c", 0.5, 0.5, 0], ["O", "1b", 0, 0, 0.5], ["O", "1d", 0.5, 0.5, 0.5], ["O", "4j", 0.26, 0.26, 0]]}}, "values": {"formation_energy_eV_per_atom": -2.558, "energy_above_hull_meV_per_atom": 49, "cohesive_energy_eV_per_atom": 5.32, "band_gap_eV": 2.97, "gap_is_direct": false, "least_direct_gap_eV": 3.25, "density_g_per_cm3": 6.03, "volume_Å3_per_atom": 14.51, "magnetic_order": "none", "formation_energy_with_spin_orbit_eV_per_atom": -2.565, "band_gap_with_spin_orbit_eV": 2.97, "least_direct_gap_with_spin_orbit_eV": 3.15, "dimensions_of_bonding": 3, "is_polar": false, "nearest_neighbours_Å": {"Sb–O": 1.98, "Pa–O": 2.1, "K–O": 2.94}, "neighbours": {"K": "12 O (4 at 2.94 and 8 at 2.96 Å) [KO₁₂ cuboctahedron]", "Pa": "6 O (2 at 2.10 and 4 at 2.17 Å) [PaO₆ octahedron]", "Sb": "6 O (4 at 1.98 and 2 at 2.10 Å) [SbO₆ octahedron]", "O1": "2 Pa at 2.10 Å (180° apart) and 4 K at 2.94 Å", "O2": "2 Sb at 2.10 Å (180° apart) and 4 K at 2.94 Å", "O3": "1 Sb at 1.98 Å, 1 Pa at 2.17 Å and 4 K at 2.96 Å"}, "shortest_distances_of_other_pairs_Å": {"K–Pa": 3.61, "K–Sb": 3.61}, "lowest_mixture_of_other_formulas": [{"formula": "KPaO3", "space_group": "Pm-3m", "share_of_atoms": 0.5, "formation_energy_eV_per_atom": -3.368, "structure_is_from": "the Materials Project"}, {"formula": "KSbO3", "space_group": "Pn-3", "share_of_atoms": 0.5, "formation_energy_eV_per_atom": -1.786, "structure_is_from": "the Materials Project"}], "energy_above_that_mixture_meV_per_atom": 19}, "notes_on_the_results": {"notes": ["Through its 6 O, Pa shares corners with 2 Pa (Pa–O–Pa 180°) and 4 Sb. Through its 6 O, Sb shares corners with 4 Pa and 2 Sb (Sb–O–Sb 180°). That count leaves out K.", "The formation energy is relative to bcc K, tetragonal Pa, rhombohedral Sb and O₂ molecules.", "The crystal lies 49 meV per atom above another structure of this formula, one from our own calculations in space group Fm-3m. That structure has a formation energy of −2.607 eV per atom and 14.4 Å³ per atom, and is listed with 10 atoms in its primitive cell. On its own mesh of k-points, that structure's gap is 3.6 eV in r²SCAN.", "No moments survive from a start with parallel spins.", "The band gap is indirect, from Z to M. The least direct gap lies at Z."]}, "run_times": {"relaxation_and_ground_state": ["The learned potential PET-MAD, first guess at the structure, which DFT may not use (10 atoms): 11 s on 4 vCPUs (Intel Xeon).", "r²SCAN single point, 3 runs (10 atoms): from 6 s (48 k-points) to 22 s (250 k-points) on 4 vCPUs (Intel Xeon), summing to 41 s.", "r²SCAN relaxation (10 atoms, 72 k-points, 5 steps): 11 s on 4 vCPUs (Intel Xeon).", "r²SCAN single point with band energies, 2 runs (10 atoms, 72 k-points): 8 s (bands at 26 k-points) and 11 s (bands at 66 k-points) on 4 vCPUs (Intel Xeon).", "r²SCAN+SOC single point with band energies (10 atoms, 48 k-points, bands at 10 k-points): 13 s on 4 vCPUs (Intel Xeon).", "Together these used 6.3 vCPU-minutes."]}}